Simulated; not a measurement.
{"material": "amorphous SiO₂/largely crystalline HfO₂ with an oxide layer of 75% Lu and 25% Be", "family": "dipole layers between amorphous silica and largely crystalline hafnia", "design": {"dopant": "Lu", "codopant": "Be", "share": 25}, "added_cations_1e14_per_cm2": {"Be": 1.81, "Lu": 5.44}, "method": "Learned potentials made this structure. NEP89 quenched the two films, and PET-MAD relaxed them, and then, with every mass set to 25 u, melted the middle of the stack at 5000 K, held it at 3200 K for 4.5 ps, cooled it to 1400 K in 9 ps and then to 100 K, and relaxed it. r²SCAN at 500 eV (PAW, Γ point, dipole correction) then relaxed it for up to 12 steps, towards 0.12 eV/Å. Atoms tagged 0 stayed where the potentials put them, and those tagged 2 moved as one body. The undoped stacks' and crystalline oxides' values were calculated beforehand in the DFT code, with the same PAW files. A threshold shift is the vacuum step of a blank, which is the same stack with a layer of HfO₂, less this stack's.", "check_against_measurements": "This method missed its check: for six elements, differences between mean shifts were 0.32 V off, where 0.25 was allowed and predicting no change gives 0.44. That supports a large change's direction, and not its size. The other quantities are unchecked. No measured shift was compared for Be. No measured shift was compared for Lu.", "limits": "There is no silicon channel, gate metal or fixed charge, and the layer was put at the interface by hand. The potentials have no explicit long-range electrostatics. PET-MAD's energies favour large dipoles more than r²SCAN's do, so it probably exaggerates differences between layers. The slab's free faces can set its gap. The melt's height is fixed by an assumed volume for each oxide, which the added thickness mostly repeats.", "note": "This is one small glass. Its step scatters from glass to glass by 0.6 to 1.2 V, depending on the layer, so only the mean of many is a prediction. A state's shares are as the DFT code divides it among the atoms, and another division would give other shares.", "zero_of_the_shifts": "The blank only adds HfO₂ to HfO₂, which should shift nothing, yet its vacuum step lies 0.26 ± 0.05 V from that of the stack with no layer, for an unknown cause. So the zero of these shifts is unsure by about that much, and those from the blank were mostly more negative than the measured ones. This layer's mean shift is negative from the blank and positive from the stack with no layer, so the calculation doesn't show which way it moves a threshold.", "threshold_shift_of_all_cells_V": {"mean": -0.246, "standard_error": 0.077, "cells": 128, "mean_from_the_stack_with_no_layer": 0.019}, "r2SCAN": {"vacuum_step_hafnia_less_silica_eV": -0.011, "slab_gap_eV": 3.974, "highest_filled_state_shares": {"Si": 0.0, "O": 0.95, "Hf": 0.04, "Lu": 0.0, "Be": 0.0}, "lowest_empty_state_shares": {"Si": 0.08, "O": 0.6, "Hf": 0.2, "Lu": 0.12, "Be": 0.0}, "threshold_shift_V": -1.59, "largest_force_left_eV_per_angstrom": 0.076, "dopants": {"Be": {"effective_coordination_number": 2.89, "oxygen_bond_angstrom": 1.551, "share_of_its_oxygens_on_Si": 0.2, "share_of_its_oxygens_on_Hf": 0.8}, "Lu": {"effective_coordination_number": 5.27, "oxygen_bond_angstrom": 2.207, "share_of_its_oxygens_on_Si": 0.48, "share_of_its_oxygens_on_Hf": 0.68}}, "Si_O_Si_bridges": 40, "oxygens_on_one_Si": 16, "O_O_bonds": 0}, "structure_from_the_learned_potentials": {"cell_angstrom": [10.5, 10.5, 29.0], "elements": "Si Si Si Si O Si O O O O O O O O Si O Si O O O O Si Si O Si O Si Si O Si O Si O O Si O O Si Si O Si O O O Si O Si O O O O O O O O Si O O O Si O O O O O O Si O O O Si O O O O Hf Hf Hf O O Hf O Hf O Hf O O Hf O O Hf Hf O O Hf Hf O O Hf Hf O O O O Hf O O Hf O Hf O O Hf O O O O O O O Hf O O O O Hf Hf O O O O O Hf Hf O O O O O O O O Hf Hf O O O Lu Be Lu Lu O O Lu O Be Lu O Lu O O O O", "tags": "1011010101001010100110011001000000101001000111001101111100101101010111101222222221111221111221211111112211122121212122121112112122111222121222221111111111111111111", "positions_angstrom": [[1.842, 6.681, 16.186], [0.029, 0.477, 6.412], [7.686, 8.66, 17.07], [1.413, 0.918, 10.055], [0.359, 4.674, 5.773], [10.051, 3.393, 10.824], [9.82, 3.483, 7.795], [7.451, 9.336, 12.583], [0.684, 6.24, 7.982], [1.434, 5.508, 15.038], [0.181, 1.954, 5.76], [3.672, 9.9, 8.064], [0.042, 7.036, 10.574], [10.15, 7.222, 5.784], [4.813, 3.776, 9.707], [7.643, 7.976, 5.862], [10.389, 5.934, 9.377], [6.54, 6.491, 7.66], [8.519, 3.264, 5.492], [5.612, 0.044, 9.755], [1.43, 8.535, 12.178], [5.299, 6.483, 8.672], [2.772, 0.63, 7.463], [1.984, 3.358, 13.34], [8.319, 10.344, 11.623], [7.267, 3.893, 7.714], [9.726, 9.904, 8.933], [2.151, 4.969, 13.658], [4.418, 3.445, 8.163], [9.18, 8.419, 6.288], [9.658, 9.838, 5.613], [4.358, 3.107, 6.593], [4.987, 6.878, 5.581], [2.139, 1.494, 8.691], [5.966, 1.304, 10.707], [1.559, 10.446, 6.62], [3.664, 9.486, 13.199], [0.732, 6.16, 6.352], [6.57, 6.749, 6.072], [5.288, 8.002, 9.229], [3.713, 6.039, 6.244], [9.44, 8.628, 7.907], [3.912, 6.239, 7.848], [6.02, 2.705, 9.961], [4.508, 9.393, 9.38], [3.769, 4.948, 13.771], [8.556, 4.02, 8.669], [9.779, 0.637, 7.857], [1.609, 0.305, 14.328], [4.939, 1.258, 11.958], [2.232, 6.563, 5.851], [0.42, 2.025, 10.686], [5.399, 5.307, 9.775], [10.007, 7.161, 13.313], [8.63, 3.206, 10.045], [0.622, 7.124, 12.12], [7.074, 5.351, 5.421], [8.817, 5.601, 8.992], [9.682, 3.491, 12.37], [9.993, 3.36, 6.184], [0.414, 4.568, 10.128], [9.627, 0.128, 12.518], [3.708, 4.437, 5.896], [0.673, 10.02, 9.664], [3.584, 1.677, 6.504], [1.619, 5.881, 12.438], [7.146, 3.866, 6.09], [3.802, 3.53, 10.942], [3.486, 9.098, 10.587], [8.613, 9.885, 10.096], [2.69, 9.516, 11.93], [5.812, 2.971, 5.859], [5.053, 9.658, 15.455], [0.731, 6.658, 23.526], [7.734, 6.658, 23.519], [4.234, 0.039, 22.048], [5.983, 2.704, 23.149], [7.733, 0.041, 22.05], [5.983, 4.174, 21.756], [9.485, 6.703, 21.563], [9.482, 2.703, 23.155], [2.633, 7.969, 15.609], [5.58, 5.104, 14.908], [7.499, 10.252, 16.896], [2.609, 0.889, 19.018], [5.984, 6.702, 21.563], [9.484, 4.175, 21.765], [5.613, 1.811, 16.045], [0.695, 5.496, 19.878], [5.708, 5.602, 17.835], [9.32, 1.32, 19.548], [7.734, 5.289, 22.046], [7.729, 3.851, 23.576], [8.961, 5.422, 17.582], [0.734, 5.291, 22.051], [4.049, 2.913, 12.89], [7.069, 1.234, 14.574], [4.061, 7.707, 18.841], [3.988, 4.266, 18.194], [8.754, 1.189, 16.123], [8.086, 2.801, 19.404], [7.908, 5.54, 19.893], [2.48, 1.455, 21.566], [2.482, 9.427, 21.765], [7.322, 4.377, 18.366], [9.848, 10.037, 15.617], [0.762, 0.374, 19.804], [0.731, 0.041, 22.052], [5.985, 1.452, 21.566], [6.0, 1.361, 19.415], [2.479, 6.706, 21.568], [2.555, 5.869, 17.425], [4.233, 5.29, 22.047], [3.764, 5.23, 19.865], [4.235, 6.656, 23.522], [0.37, 7.268, 16.534], [9.482, 9.426, 21.76], [4.234, 3.849, 23.574], [0.795, 7.961, 19.123], [5.984, 9.424, 21.759], [2.986, 9.934, 15.33], [7.706, 0.217, 19.855], [9.607, 2.369, 14.744], [0.732, 1.409, 23.526], [7.627, 4.898, 14.792], [9.628, 6.567, 19.316], [2.483, 2.703, 23.152], [4.984, 1.033, 17.685], [7.732, 9.1, 23.576], [0.73, 9.101, 23.577], [2.273, 10.334, 17.283], [2.733, 2.722, 18.469], [2.464, 6.827, 19.47], [2.482, 7.954, 23.153], [4.234, 9.098, 23.576], [0.733, 3.852, 23.579], [4.812, 3.705, 16.193], [7.733, 1.409, 23.525], [4.3, 0.351, 19.961], [4.232, 1.407, 23.521], [2.483, 4.176, 21.763], [9.482, 1.454, 21.569], [5.983, 7.952, 23.149], [9.482, 7.953, 23.149], [5.838, 3.646, 13.36], [5.577, 3.277, 19.028], [7.406, 1.19, 11.49], [9.175, 8.974, 13.994], [5.316, 7.115, 18.221], [5.649, 10.332, 13.524], [0.272, 9.371, 17.556], [2.179, 0.554, 11.48], [8.801, 8.298, 18.205], [9.289, 6.053, 15.594], [4.247, 1.481, 14.494], [5.418, 8.216, 15.918], [0.526, 1.692, 13.288], [6.183, 8.091, 17.329], [7.934, 3.11, 13.592], [7.352, 2.666, 16.823], [9.96, 1.085, 17.698], [5.358, 6.984, 15.061], [8.171, 7.901, 15.644]]}, "structure_after_r2SCAN": {"cell_angstrom": [10.5, 10.5, 29.0], "elements": "Si Si Si Si O Si O O O O O O O O Si O Si O O O O Si Si O Si O Si Si O Si O Si O O Si O O Si Si O Si O O O Si O Si O O O O O O O O Si O O O Si O O O O O O Si O O O Si O O O O Hf Hf Hf O O Hf O Hf O Hf O O Hf O O Hf Hf O O Hf Hf O O Hf Hf O O O O Hf O O Hf O Hf O O Hf O O O O O O O Hf O O O O Hf Hf O O O O O Hf Hf O O O O O O O O Hf Hf O O O Lu Be Lu Lu O O Lu O Be Lu O Lu O O O O", "tags": "1011010101001010100110011001000000101001000111001101111100101101010111101222222221111221111221211111112211122121212122121112112122111222121222221111111111111111111", "positions_angstrom": [[1.912, 6.695, 16.031], [0.029, 0.477, 6.412], [7.79, 8.633, 16.931], [1.415, 0.916, 10.047], [0.359, 4.674, 5.773], [10.065, 3.401, 10.8], [9.82, 3.483, 7.795], [7.554, 9.296, 12.533], [0.684, 6.24, 7.982], [1.445, 5.535, 14.887], [0.181, 1.954, 5.76], [3.672, 9.9, 8.064], [0.072, 7.048, 10.532], [10.15, 7.222, 5.784], [4.833, 3.773, 9.703], [7.643, 7.976, 5.862], [10.39, 5.931, 9.365], [6.54, 6.491, 7.66], [8.519, 3.264, 5.492], [5.605, 0.023, 9.75], [1.402, 8.564, 12.165], [5.299, 6.483, 8.672], [2.772, 0.63, 7.463], [2.039, 3.384, 13.26], [8.354, 10.356, 11.59], [7.267, 3.893, 7.714], [9.726, 9.904, 8.933], [2.241, 4.994, 13.556], [4.418, 3.445, 8.163], [9.18, 8.419, 6.288], [9.658, 9.838, 5.613], [4.358, 3.107, 6.593], [4.987, 6.878, 5.581], [2.139, 1.494, 8.691], [5.974, 1.301, 10.675], [1.559, 10.446, 6.62], [3.736, 9.435, 13.102], [0.732, 6.16, 6.352], [6.57, 6.749, 6.072], [5.29, 7.998, 9.226], [3.713, 6.039, 6.244], [9.44, 8.628, 7.907], [3.912, 6.239, 7.848], [6.04, 2.692, 9.913], [4.495, 9.38, 9.377], [3.843, 4.973, 13.744], [8.556, 4.02, 8.669], [9.779, 0.637, 7.857], [1.672, 0.238, 14.177], [4.959, 1.257, 11.922], [2.232, 6.563, 5.851], [0.427, 2.03, 10.664], [5.424, 5.302, 9.76], [10.065, 7.07, 13.234], [8.638, 3.198, 10.035], [0.688, 7.103, 12.058], [7.074, 5.351, 5.421], [8.817, 5.601, 8.992], [9.718, 3.542, 12.34], [9.993, 3.36, 6.184], [0.426, 4.564, 10.088], [9.681, 0.173, 12.435], [3.708, 4.437, 5.896], [0.671, 10.019, 9.656], [3.584, 1.677, 6.504], [1.752, 5.906, 12.308], [7.146, 3.866, 6.09], [3.845, 3.529, 10.944], [3.429, 9.068, 10.533], [8.6, 9.876, 10.062], [2.692, 9.517, 11.903], [5.812, 2.971, 5.859], [5.147, 9.671, 15.339], [0.807, 6.599, 23.301], [7.81, 6.599, 23.294], [4.31, -0.02, 21.823], [6.059, 2.644, 22.924], [7.809, -0.018, 21.825], [6.059, 4.115, 21.531], [9.561, 6.644, 21.338], [9.558, 2.644, 22.93], [2.758, 7.941, 15.454], [5.659, 5.164, 14.971], [7.603, 10.228, 16.788], [2.667, 0.86, 18.897], [6.06, 6.643, 21.338], [9.56, 4.115, 21.539], [5.652, 1.814, 15.85], [0.774, 5.42, 19.651], [5.751, 5.554, 17.343], [9.372, 1.338, 19.356], [7.81, 5.23, 21.82], [7.805, 3.792, 23.351], [9.066, 5.381, 17.394], [0.81, 5.232, 21.826], [4.104, 2.906, 12.907], [7.142, 1.175, 14.427], [4.122, 7.644, 18.543], [3.985, 4.178, 17.974], [8.819, 1.159, 15.988], [8.068, 2.752, 19.152], [7.949, 5.49, 19.659], [2.556, 1.395, 21.341], [2.558, 9.368, 21.54], [7.382, 4.363, 18.114], [9.946, 10.045, 15.514], [0.802, 0.281, 19.586], [0.807, -0.018, 21.826], [6.061, 1.392, 21.34], [6.094, 1.377, 19.213], [2.555, 6.646, 21.342], [2.596, 5.811, 17.232], [4.309, 5.231, 21.822], [3.873, 5.195, 19.637], [4.311, 6.597, 23.296], [0.458, 7.322, 16.383], [9.558, 9.366, 21.534], [4.31, 3.79, 23.349], [0.883, 7.906, 18.974], [6.06, 9.364, 21.534], [3.07, 9.935, 15.226], [7.794, 0.199, 19.634], [9.69, 2.372, 14.653], [0.809, 1.35, 23.301], [7.692, 4.966, 14.7], [9.712, 6.51, 19.121], [2.559, 2.644, 22.926], [5.103, 1.022, 17.496], [7.808, 9.041, 23.351], [0.806, 9.042, 23.352], [2.335, 10.313, 17.15], [2.732, 2.683, 18.322], [2.555, 6.774, 19.26], [2.558, 7.894, 22.928], [4.31, 9.039, 23.35], [0.809, 3.792, 23.354], [4.71, 3.607, 16.036], [7.809, 1.349, 23.3], [4.386, 0.334, 19.751], [4.308, 1.348, 23.295], [2.559, 4.117, 21.537], [9.558, 1.395, 21.344], [6.06, 7.893, 22.924], [9.558, 7.893, 22.924], [5.875, 3.575, 13.458], [5.63, 3.298, 18.787], [7.418, 1.178, 11.444], [9.348, 8.966, 13.892], [5.366, 7.056, 17.913], [5.735, 10.26, 13.403], [0.347, 9.391, 17.494], [2.206, 0.56, 11.447], [8.887, 8.262, 18.075], [9.42, 6.046, 15.411], [4.229, 1.397, 14.39], [5.533, 8.233, 15.741], [0.599, 1.7, 13.225], [6.287, 8.059, 17.149], [7.982, 3.138, 13.583], [7.399, 2.731, 16.55], [10.044, 1.156, 17.528], [5.473, 7.041, 14.838], [8.292, 7.906, 15.504]]}, "run_times": ["melt and quench of 2 cells with the learned potential PET-MAD, 64 runs (163 atoms): 2,660 to 5,688 s each on 4 vCPUs (AMD EPYC, Intel Xeon).", "r²SCAN relaxation, 128 runs (163 atoms): 134 to 571 s each on 16 vCPUs (AMD EPYC, Intel Xeon).", "HSE06 single point, 4 runs (163 atoms): 427 to 854 s each on 16 vCPUs (AMD EPYC, Intel Xeon)."]}